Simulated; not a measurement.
{"film": "amorphous In–Ga–Zn oxide (In:Ga:Zn = 1:4:1)", "defect": "an added water molecule", "method": "Plane-wave PAW DFT in our DFT code, at the one k-point (¼, ¼, ¼) and at the film's own fixed lattice. r²SCAN found the structures, with the middle of a smooth cutoff at 330 eV in the searches and then at 540 eV. HSE06, DD-PBE0 and HISS are single points at those structures, at 510 eV. DD-PBE0 has 1/ε∞ = 0.294 of exact exchange, by the film's calculated ε∞, and HISS is a double range-separated hybrid. An even number of electrons was relaxed without spin, and then tested for a lower magnetic state in r²SCAN, but not in the hybrids. \"HSE06, relaxed\" is no single point, but has each structure converged again in HSE06. At each charge DFT relaxed starting structures about the site. Where a first round of those gave a form of the wanted sort, with an even number of electrons, a learned potential proposed more. The lowest form of that sort was taken, which needn't be the lowest in the cell. Where hops were searched, it then settled, step by step, into any lower minimum that it reaches with its charge kept, either over less than 0.2 eV or, if that minimum is no hop away, by a way no higher than its lowest hop. The film wasn't annealed about it. Only the neutral molecule was searched, whole or split into two hydroxyls. For those, each H in turn was also tried on every O within 6 Å of the chosen one, so they needn't be neighbours. The first starts lay within about 3.5 Å of the chosen O, and were followed wherever they relaxed to. No dispersion correction was added, which would lower a molecule's energy in the film. Its turning and rattling are treated as harmonic vibrations, which is crude in a wide void. A formation energy counts from the free molecule at rest. A site that has no such form, as one that traps nothing, has no value. Two sites that lead to one form count once. Each quantity is over the sites that have it in all the methods shown, if there are at least four, and a method that lacks over a fifth of its sites isn't shown. Any groups are by the metals about the defect's anion, or for a level or a filling about the O that was taken out.", "film's_making": "The film is modelled by 8 cubic, periodic and stoichiometric cells of 174 atoms, with no surface and no hydrogen of their own. A learned potential cooled each from a melt, at 10 K/ps from 1,900 to 700 K, at no pressure. r²SCAN relaxed the cells to zero pressure, though a cube keeps a shear stress of about 1 GPa, and aged them: it put a vacancy (neutral, and +2) or a proton at each O, or a hydride beside each metal atom, relaxed, undid that and relaxed again, and kept any form that was over 0.04 eV lower with no O–O or metal–metal bond. A wider search can still find lower ones. A sputtered or ALD film isn't made so, and its structure may differ.", "known_errors": {"levels": "At 30 sites of ten such defects in three compositions, r²SCAN's search was repeated with up to twice the starts and other random shakes. Of their 55 forms, 51 kept their energy within 0.05 eV. The other four differed by 0.3 to 0.5 eV (20 to 35% of r²SCAN's mean gap), two each way, so a search can miss a lower form. In cells four times as large, relaxed again in r²SCAN at the lower cutoff and with no new search, 55 formation energies moved by 0.13 eV, and 39 levels by 0.12 (root mean squares; both about 9% of that gap). Those of charged added O, of two holes and of two trapped electrons moved by up to 0.5. At the same structures, 16 r²SCAN levels differed in VASP by 0.04 eV, and 47 formation energies by 0.08 (root mean squares; 3 and 6% of that gap)."}, "lab_check": {"levels": "No energy or level of this defect in an amorphous film was compared with a measurement, so those and their trends with composition are unchecked. In crystals, the enthalpies of making Zn(OH)₂, GaOOH and In(OH)₃ from their metals' oxides and water vapour were compared with measured ones, at 298 K and with r²SCAN's harmonic modes. HSE06's were 20% off (0.14 eV for each H₂O; a root mean square), within our bar of 0.2 eV, DD-PBE0's 19%, HISS's 18% and r²SCAN's 6%. HSE06's changes between metals were off by 97% of the measured changes (0.2 eV), which misses our bar of 50%, mostly as it binds GaOOH's water too weakly. The other hybrids' were about as far off, and r²SCAN's by 25%."}, "density_g/cm³": 5.53, "sites": "8 in 8 cells, each an O that was chosen beside its cell's widest void", "mean_gap_eV": {"r²SCAN": 1.81, "HSE06": 2.97, "DD-PBE0": 4.12, "HISS": 3.92, "HSE06, relaxed": 3.02}, "the formation energy at charge 0, as two hydroxyls, in eV": {"sites": 8, "mean": {"r²SCAN": -0.78, "HSE06": -0.47, "DD-PBE0": -0.51, "HISS": -0.58, "HSE06, relaxed": -0.47}, "standard_deviation": {"r²SCAN": 0.33, "HSE06": 0.36, "DD-PBE0": 0.37, "HISS": 0.44, "HSE06, relaxed": 0.35}, "least": {"r²SCAN": -1.25, "HSE06": -0.95, "DD-PBE0": -1.01, "HISS": -1.17, "HSE06, relaxed": -0.96}, "most": {"r²SCAN": -0.3, "HSE06": 0.06, "DD-PBE0": 0.05, "HISS": 0.09, "HSE06, relaxed": 0.05}}, "the formation energy at charge 0, as a whole molecule, in eV": {"sites": 8, "mean": {"r²SCAN": -0.5, "HSE06": -0.17, "DD-PBE0": -0.2, "HISS": -0.24, "HSE06, relaxed": -0.17}, "standard_deviation": {"r²SCAN": 0.21, "HSE06": 0.23, "DD-PBE0": 0.23, "HISS": 0.27, "HSE06, relaxed": 0.23}, "least": {"r²SCAN": -0.78, "HSE06": -0.5, "DD-PBE0": -0.56, "HISS": -0.7, "HSE06, relaxed": -0.51}, "most": {"r²SCAN": -0.15, "HSE06": 0.16, "DD-PBE0": 0.13, "HISS": 0.07, "HSE06, relaxed": 0.16}}, "the energy of the lowest two hydroxyls over the lowest whole molecule's, in eV": {"sites": 8, "mean": {"r²SCAN": -0.27, "HSE06": -0.3, "DD-PBE0": -0.31, "HISS": -0.33, "HSE06, relaxed": -0.3}, "standard_deviation": {"r²SCAN": 0.32, "HSE06": 0.35, "DD-PBE0": 0.37, "HISS": 0.43, "HSE06, relaxed": 0.35}, "least": {"r²SCAN": -0.85, "HSE06": -0.91, "DD-PBE0": -0.96, "HISS": -1.1, "HSE06, relaxed": -0.91}, "most": {"r²SCAN": 0.06, "HSE06": 0.07, "DD-PBE0": 0.09, "HISS": 0.14, "HSE06, relaxed": 0.07}}}